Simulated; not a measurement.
{"material": "monolayer MoS₂ on Td-MoTe₂", "family": "contacts to monolayer semiconductors", "design": {"channel": "MoS2", "contact": "Td-MoTe2", "face": null}, "system": "monolayer MoS₂ on Td-MoTe₂", "channel": "MoS₂", "contact": "Td-MoTe₂", "contact_structure": "Td, of 1T′ sheets", "contact_face": "(001)", "method": "One unstrained sheet on a slab of the contact, relaxed in r²SCAN+rVV10 by our DFT code, with 0.1 eV of Gaussian smearing, from a structure that the learned potential PET-MAD had chosen and relaxed. The free sheet's HSE06 band edges, with spin–orbit shifts from r²SCAN in VASP, are placed by the electrostatic potential at the sheet's innermost atoms. The values are the cells' weighted mean.", "check_against_measurements": {"summary": "Against published spectra of 18 monolayers on clean conductors (such as those of Bruix et al.), hole barriers were 0.20 eV off (root mean square, and 0.64 at worst), and the change from one channel to another 0.13 eV off, while three monolayer transistors' electron barriers (Xing et al. and Liu et al.) were 0.16 to 0.63 eV under the calculated ones. The change from one contact to another is much less sure: in those spectra it was 0.23 eV off, no better than predicting no change (0.20), and in devices, mostly of thicker flakes that were calculated as one sheet, it was 0.34 eV off against 0.42, a gain that rests on one laboratory's series, with only 5 of 14 large calculated changes measured at half their size or more. One more measured contact gave no result, as its relaxation didn't settle. A later comparison, with one spectrum each of MoSSe, WSSe, PtTe₂, phosphorene, arsenene and PbI₂ (such as that of Sakano et al.), was worse: their hole barriers were 0.38 eV off (0.73 for phosphorene), and a change of channel 0.41 eV, against 0.73 for predicting none. Beyond those, only the dichalcogenides of Mo and W, PtSe₂, InSe and GaSe were compared. The other properties, the metallic compounds and most of the other contacts weren't.", "properties": {"electron barrier": {"bar": "missed, with an error of 0.23 eV in a change of contact in spectra, against 0.20 for predicting no change, though it met the bar in devices and, over all the spectra, for a change of channel", "least_change_taken_as_resolved": "0.45 eV"}, "hole barrier": {"bar": "missed, with an error of 0.23 eV in a change of contact in spectra, against 0.20 for predicting no change, though it met the bar in devices and, over all the spectra, for a change of channel", "least_change_taken_as_resolved": "0.45 eV"}}, "failed": {"a barrier's change between two contacts, against spectra": "an error in a change of 0.23 eV, against a bar of 0.40 and 0.20 for predicting no change, though it beat that against devices"}}, "limits": "This is an ideal, clean and static contact to an undoped sheet, unlike a metal that is evaporated straight onto one. The free sheet's edges are moved rigidly, which leaves out the contact's screening of the gap and the mixing of their states. Barriers read from transistors can be far lower. Only Fe, Co and Ni have spin, and no charge density wave is looked for. The sheet can shift one thin slab's work function by up to about 0.3 eV.", "definitions": "The electron barrier is the sheet's conduction edge less the Fermi level, and the hole barrier the Fermi level less its valence edge. The spacing is between the two facing planes of atoms. The work of separation parts the two without letting either relax.", "free_sheet": {"lattice_A": [3.172, 3.172], "ionisation_energy_eV": 6.305, "electron_affinity_eV": 4.228}, "values": {"electron_barrier_eV": 0.618, "hole_barrier_eV": 1.46, "work_function_of_slab_underside_eV": 4.724, "vacuum_level_change_on_adding_sheet_eV": 0.128, "rigid_work_of_separation_J_per_m2": 0.274, "spacing_between_outer_planes_A": 3.421}, "cells": [{"contact_thickness": "2 layers", "contact_strains": [0.03, -0.0145], "area_A2": 156.87, "weight": 0.458, "values": {"electron_barrier_eV": 0.681, "hole_barrier_eV": 1.397, "work_function_of_slab_underside_eV": 4.807, "vacuum_level_change_on_adding_sheet_eV": 0.108, "rigid_work_of_separation_J_per_m2": 0.271, "spacing_between_outer_planes_A": 3.42}, "largest_force_eV_per_A": 0.027, "structure_from_learned_potential": {"cell_A": [[9.517, 0.0, 0.0], [0.0, 16.484, 0.0], [0.0, 0.0, 31.754]], "symbols": ["Mo", "S", "S", "Mo", "S", "S", "Mo", "S", "S", "Mo", "S", "S", "Mo", "S", "S", "Mo", "S", "S", "Mo", "S", "S", "Mo", "S", "S", "Mo", "S", "S", "Mo", "S", "S", "Mo", "S", "S", "Mo", "S", "S", "Mo", "S", "S", "Mo", "S", "S", "Mo", "S", "S", "Mo", "S", "S", "Mo", "S", "S", "Mo", "S", "S", "Te", "Te", "Te", "Te", "Te", "Te", "Te", "Te", "Te", "Te", "Te", "Te", "Te", "Te", "Mo", "Mo", "Mo", "Mo", "Mo", "Mo", "Mo", "Mo", "Mo", "Mo", "Mo", "Mo", "Mo", "Mo", "Te", "Te", "Te", "Te", "Te", "Te", "Te", "Te", "Te", "Te", "Te", "Te", "Te", "Te", "Te", "Te", "Te", "Te", "Te", "Te", "Te", "Te", "Te", "Te", "Te", "Te", "Te", "Te", "Mo", "Mo", "Mo", "Mo", "Mo", "Mo", "Mo", "Mo", "Mo", "Mo", "Mo", "Mo", "Mo", "Mo", "Te", "Te", "Te", "Te", "Te", "Te", "Te", "Te", "Te", "Te", "Te", "Te", "Te", "Te"], "positions_A": [[6.679, 10.647, 23.19], [6.678, 12.483, 24.745], [6.674, 12.474, 21.636], [9.851, 10.652, 23.193], [9.845, 12.486, 24.746], [9.848, 12.48, 21.634], [8.261, 13.397, 23.186], [8.264, 15.233, 24.738], [8.264, 15.229, 21.631], [6.679, 16.147, 23.183], [6.683, 17.977, 24.742], [6.678, 17.983, 21.63], [13.026, 10.656, 23.199], [13.021, 12.491, 24.75], [13.017, 12.489, 21.644], [11.431, 13.402, 23.189], [11.432, 15.235, 24.742], [11.439, 15.229, 21.629], [9.851, 16.148, 23.178], [9.848, 17.98, 24.736], [9.854, 17.986, 21.624], [8.264, 18.897, 23.18], [8.264, 20.725, 24.742], [8.255, 20.735, 21.63], [6.673, 21.641, 23.194], [6.678, 23.473, 24.748], [6.67, 23.472, 21.637], [14.608, 13.4, 23.19], [14.61, 15.233, 24.743], [14.611, 15.231, 21.631], [13.022, 16.143, 23.187], [13.018, 17.975, 24.746], [13.03, 17.973, 21.639], [11.437, 18.894, 23.183], [11.429, 20.724, 24.743], [11.437, 20.728, 21.629], [9.848, 21.642, 23.183], [9.848, 23.471, 24.745], [9.86, 23.48, 21.636], [8.264, 24.385, 23.187], [8.264, 26.217, 24.746], [8.27, 26.216, 21.633], [14.608, 18.889, 23.196], [14.605, 20.724, 24.753], [14.6, 20.722, 21.654], [13.017, 21.642, 23.194], [13.021, 23.473, 24.752], [13.023, 23.474, 21.636], [11.439, 24.39, 23.195], [11.436, 26.223, 24.754], [11.447, 26.228, 21.651], [14.606, 24.388, 23.193], [14.612, 26.22, 24.752], [14.608, 26.22, 21.638], [0.18, -0.244, 18.276], [2.807, 2.29, 18.058], [5.634, 4.528, 18.229], [1.478, 9.322, 18.089], [8.314, 6.774, 18.298], [4.3, 11.59, 18.245], [6.976, 13.933, 18.242], [6.261, 0.966, 17.578], [8.95, 3.243, 17.754], [2.227, 5.797, 17.521], [7.624, 10.3, 17.682], [4.95, 8.073, 17.655], [0.869, 12.8, 17.585], [3.621, 15.173, 17.685], [7.963, 15.565, 16.32], [0.934, 1.352, 16.244], [3.976, 3.974, 16.209], [9.154, 8.324, 16.309], [6.562, 6.163, 16.284], [2.627, 11.051, 16.222], [5.19, 13.237, 16.291], [1.383, 15.172, 16.088], [3.876, 0.97, 16.009], [6.682, 3.288, 16.054], [2.727, 8.201, 16.026], [9.267, 5.474, 16.125], [5.318, 10.36, 16.046], [7.927, 12.579, 16.129], [8.225, 1.36, 14.675], [1.508, 3.727, 14.796], [4.251, 6.233, 14.678], [9.659, 10.74, 14.867], [6.931, 8.459, 14.717], [2.909, 13.285, 14.637], [5.575, 15.562, 14.789], [9.047, 14.262, 14.26], [2.153, 0.287, 14.052], [4.9, 2.594, 14.096], [0.886, 7.198, 14.245], [7.61, 4.913, 14.095], [3.566, 9.756, 14.035], [6.268, 12.009, 14.109], [6.975, 0.188, 11.102], [0.177, 2.543, 11.102], [2.896, 4.898, 11.102], [8.334, 9.608, 11.102], [5.615, 7.253, 11.102], [1.536, 11.962, 11.102], [4.256, 14.317, 11.102], [0.837, 15.518, 10.486], [3.556, 1.389, 10.486], [6.275, 3.743, 10.486], [2.196, 8.453, 10.486], [8.994, 6.098, 10.486], [4.916, 10.808, 10.486], [7.635, 13.163, 10.486], [8.752, 0.884, 9.154], [1.954, 3.239, 9.154], [4.673, 5.593, 9.154], [0.594, 10.303, 9.154], [7.392, 7.948, 9.154], [3.313, 12.658, 9.154], [6.032, 15.013, 9.154], [5.925, 1.401, 8.944], [8.644, 3.756, 8.944], [1.846, 6.11, 8.944], [7.284, 10.82, 8.944], [4.565, 8.465, 8.944], [0.486, 13.175, 8.944], [3.206, 15.53, 8.944], [8.402, 15.024, 7.578], [1.604, 0.895, 7.578], [4.324, 3.25, 7.578], [0.245, 7.959, 7.578], [7.043, 5.604, 7.578], [2.964, 10.314, 7.578], [5.683, 12.669, 7.578], [7.696, 2.103, 7.0], [0.898, 4.458, 7.0], [3.617, 6.813, 7.0], [9.055, 11.522, 7.0], [6.336, 9.168, 7.0], [2.257, 13.877, 7.0], [4.976, 16.232, 7.0]]}, "structure_after_dft": {"cell_A": [[9.517, 0.0, 0.0], [0.0, 16.484, 0.0], [0.0, 0.0, 31.754]], "symbols": ["Mo", "S", "S", "Mo", "S", "S", "Mo", "S", "S", "Mo", "S", "S", "Mo", "S", "S", "Mo", "S", "S", "Mo", "S", "S", "Mo", "S", "S", "Mo", "S", "S", "Mo", "S", "S", "Mo", "S", "S", "Mo", "S", "S", "Mo", "S", "S", "Mo", "S", "S", "Mo", "S", "S", "Mo", "S", "S", "Mo", "S", "S", "Mo", "S", "S", "Te", "Te", "Te", "Te", "Te", "Te", "Te", "Te", "Te", "Te", "Te", "Te", "Te", "Te", "Mo", "Mo", "Mo", "Mo", "Mo", "Mo", "Mo", "Mo", "Mo", "Mo", "Mo", "Mo", "Mo", "Mo", "Te", "Te", "Te", "Te", "Te", "Te", "Te", "Te", "Te", "Te", "Te", "Te", "Te", "Te", "Te", "Te", "Te", "Te", "Te", "Te", "Te", "Te", "Te", "Te", "Te", "Te", "Te", "Te", "Mo", "Mo", "Mo", "Mo", "Mo", "Mo", "Mo", "Mo", "Mo", "Mo", "Mo", "Mo", "Mo", "Mo", "Te", "Te", "Te", "Te", "Te", "Te", "Te", "Te", "Te", "Te", "Te", "Te", "Te", "Te"], "positions_A": [[6.678, 10.647, 23.136], [6.677, 12.481, 24.691], [6.671, 12.475, 21.582], [9.847, 10.654, 23.142], [9.84, 12.485, 24.696], [9.847, 12.482, 21.579], [8.26, 13.398, 23.133], [8.263, 15.232, 24.687], [8.26, 15.233, 21.577], [6.676, 16.149, 23.135], [6.685, 17.976, 24.697], [6.674, 17.983, 21.58], [13.026, 10.658, 23.149], [13.02, 12.491, 24.701], [13.012, 12.492, 21.595], [11.427, 13.402, 23.144], [11.427, 15.233, 24.696], [11.437, 15.229, 21.579], [9.849, 16.149, 23.131], [9.848, 17.98, 24.688], [9.853, 17.986, 21.575], [8.262, 18.898, 23.133], [8.263, 20.728, 24.688], [8.256, 20.728, 21.572], [6.673, 21.641, 23.137], [6.677, 23.474, 24.688], [6.665, 23.471, 21.576], [14.607, 13.401, 23.139], [14.612, 15.23, 24.696], [14.604, 15.232, 21.578], [13.02, 16.141, 23.146], [13.017, 17.974, 24.704], [13.031, 17.968, 21.602], [11.437, 18.894, 23.138], [11.427, 20.726, 24.693], [11.438, 20.724, 21.574], [9.847, 21.641, 23.129], [9.846, 23.472, 24.687], [9.858, 23.477, 21.577], [8.262, 24.386, 23.128], [8.262, 26.213, 24.69], [8.266, 26.219, 21.573], [14.609, 18.89, 23.154], [14.605, 20.729, 24.703], [14.594, 20.716, 21.607], [13.014, 21.643, 23.144], [13.019, 23.476, 24.697], [13.02, 23.473, 21.576], [11.437, 24.392, 23.14], [11.435, 26.223, 24.701], [11.445, 26.233, 21.604], [14.603, 24.389, 23.138], [14.612, 26.219, 24.697], [14.605, 26.22, 21.58], [0.166, -0.182, 18.177], [2.868, 2.192, 18.159], [5.615, 4.538, 18.143], [1.508, 9.214, 18.148], [8.312, 6.88, 18.154], [4.252, 11.566, 18.171], [6.965, 13.953, 18.182], [6.303, 0.97, 17.59], [9.024, 3.318, 17.588], [2.228, 5.676, 17.583], [7.661, 10.378, 17.587], [4.946, 8.024, 17.58], [0.874, 12.736, 17.598], [3.585, 15.094, 17.609], [7.927, 15.58, 16.247], [1.122, 1.446, 16.235], [3.849, 3.807, 16.227], [9.272, 8.506, 16.219], [6.571, 6.166, 16.213], [2.488, 10.865, 16.239], [5.21, 13.224, 16.254], [1.232, 15.066, 16.029], [3.944, 0.935, 16.026], [6.672, 3.294, 16.005], [2.586, 7.998, 16.004], [9.387, 5.642, 16.01], [5.305, 10.354, 16.013], [8.029, 12.714, 16.032], [8.288, 1.416, 14.701], [1.49, 3.772, 14.697], [4.207, 6.131, 14.69], [9.644, 10.846, 14.708], [6.921, 8.493, 14.685], [2.852, 13.198, 14.717], [5.567, 15.55, 14.717], [8.992, 14.347, 14.095], [2.194, 0.211, 14.089], [4.91, 2.563, 14.082], [0.83, 7.28, 14.071], [7.636, 4.923, 14.068], [3.546, 9.644, 14.078], [6.271, 12.004, 14.094], [6.975, 0.188, 11.204], [0.177, 2.543, 11.204], [2.896, 4.898, 11.204], [8.334, 9.608, 11.204], [5.615, 7.253, 11.204], [1.536, 11.962, 11.204], [4.256, 14.317, 11.204], [0.837, 15.518, 10.585], [3.556, 1.389, 10.585], [6.275, 3.743, 10.585], [2.196, 8.453, 10.585], [8.994, 6.098, 10.585], [4.916, 10.808, 10.585], [7.635, 13.163, 10.585], [8.752, 0.884, 9.273], [1.954, 3.239, 9.273], [4.673, 5.593, 9.273], [0.594, 10.303, 9.273], [7.392, 7.948, 9.273], [3.313, 12.658, 9.273], [6.032, 15.013, 9.273], [5.925, 1.401, 9.049], [8.644, 3.756, 9.049], [1.846, 6.11, 9.049], [7.284, 10.82, 9.049], [4.565, 8.465, 9.049], [0.486, 13.175, 9.049], [3.206, 15.53, 9.049], [8.402, 15.024, 7.703], [1.604, 0.895, 7.703], [4.324, 3.25, 7.703], [0.245, 7.959, 7.703], [7.043, 5.604, 7.703], [2.964, 10.314, 7.703], [5.683, 12.669, 7.703], [7.696, 2.103, 7.12], [0.898, 4.458, 7.12], [3.617, 6.813, 7.12], [9.055, 11.522, 7.12], [6.336, 9.168, 7.12], [2.257, 13.877, 7.12], [4.976, 16.232, 7.12]]}}, {"contact_thickness": "2 layers", "contact_strains": [0.0036, -0.0167], "area_A2": 174.3, "weight": 0.542, "values": {"electron_barrier_eV": 0.565, "hole_barrier_eV": 1.513, "work_function_of_slab_underside_eV": 4.654, "vacuum_level_change_on_adding_sheet_eV": 0.144, "rigid_work_of_separation_J_per_m2": 0.276, "spacing_between_outer_planes_A": 3.422}, "largest_force_eV_per_A": 0.029, "structure_from_learned_potential": {"cell_A": [[-6.345, 0.0, 0.0], [0.0, -27.473, 0.0], [0.0, 0.0, 32.036]], "symbols": ["Mo", "S", "S", "Mo", "S", "S", "Mo", "S", "S", "Mo", "S", "S", "Mo", "S", "S", "Mo", "S", "S", "Mo", "S", "S", "Mo", "S", "S", "Mo", "S", "S", "Mo", "S", "S", "Mo", "S", "S", "Mo", "S", "S", "Mo", "S", "S", "Mo", "S", "S", "Mo", "S", "S", "Mo", "S", "S", "Mo", "S", "S", "Mo", "S", "S", "Mo", "S", "S", "Mo", "S", "S", "Te", "Te", "Te", "Te", "Te", "Te", "Te", "Te", "Te", "Te", "Te", "Te", "Te", "Te", "Te", "Te", "Mo", "Mo", "Mo", "Mo", "Mo", "Mo", "Mo", "Mo", "Mo", "Mo", "Mo", "Mo", "Mo", "Mo", "Mo", "Mo", "Te", "Te", "Te", "Te", "Te", "Te", "Te", "Te", "Te", "Te", "Te", "Te", "Te", "Te", "Te", "Te", "Te", "Te", "Te", "Te", "Te", "Te", "Te", "Te", "Te", "Te", "Te", "Te", "Te", "Te", "Te", "Te", "Mo", "Mo", "Mo", "Mo", "Mo", "Mo", "Mo", "Mo", "Mo", "Mo", "Mo", "Mo", "Mo", "Mo", "Mo", "Mo", "Te", "Te", "Te", "Te", "Te", "Te", "Te", "Te", "Te", "Te", "Te", "Te", "Te", "Te", "Te", "Te"], "positions_A": [[-8.898, -42.582, 23.464], [-8.896, -40.759, 25.032], [-8.893, -40.746, 21.919], [-5.723, -42.582, 23.466], [-5.721, -40.756, 25.033], [-5.716, -40.74, 21.929], [-7.31, -39.838, 23.482], [-7.311, -38.002, 25.036], [-7.314, -38.01, 21.933], [-8.897, -37.088, 23.475], [-8.894, -35.249, 25.021], [-8.889, -35.261, 21.909], [-4.133, -39.834, 23.478], [-4.136, -38.002, 25.035], [-4.137, -38.005, 21.92], [-5.723, -37.092, 23.478], [-5.721, -35.251, 25.022], [-5.718, -35.271, 21.914], [-7.306, -34.343, 23.46], [-7.31, -32.508, 25.012], [-7.309, -32.513, 21.902], [-8.895, -31.595, 23.454], [-8.894, -29.769, 25.018], [-8.888, -29.758, 21.906], [-4.135, -34.342, 23.459], [-4.137, -32.508, 25.011], [-4.141, -32.51, 21.9], [-5.724, -31.593, 23.456], [-5.721, -29.766, 25.019], [-5.718, -29.751, 21.911], [-7.308, -28.846, 23.468], [-7.311, -27.019, 25.033], [-7.313, -27.005, 21.93], [-8.898, -26.098, 23.477], [-8.896, -24.264, 25.032], [-8.892, -24.27, 21.918], [-4.133, -28.846, 23.466], [-4.136, -27.021, 25.032], [-4.137, -27.011, 21.918], [-5.722, -26.102, 23.481], [-5.72, -24.264, 25.033], [-5.715, -24.274, 21.929], [-7.308, -23.356, 23.474], [-7.311, -21.514, 25.018], [-7.311, -21.536, 21.91], [-8.896, -20.606, 23.454], [-8.895, -18.771, 25.006], [-8.887, -18.773, 21.895], [-4.134, -23.351, 23.471], [-4.137, -21.512, 25.016], [-4.14, -21.524, 21.903], [-5.725, -20.606, 23.456], [-5.722, -18.771, 25.007], [-5.72, -18.776, 21.897], [-7.307, -17.856, 23.451], [-7.311, -16.031, 25.017], [-7.312, -16.012, 21.908], [-4.136, -17.858, 23.45], [-4.138, -16.033, 25.015], [-4.141, -16.02, 21.903], [-0.211, 0.01, 18.457], [-0.236, -3.423, 18.46], [-0.239, -6.849, 18.459], [-0.207, -10.282, 18.459], [-0.244, -13.728, 18.456], [-0.222, -17.16, 18.457], [-0.219, -20.585, 18.456], [-0.249, -24.02, 18.456], [-3.418, -25.734, 17.888], [-3.421, -1.703, 17.885], [-3.423, -5.137, 17.876], [-3.42, -8.567, 17.885], [-3.415, -12.008, 17.893], [-3.419, -15.434, 17.878], [-3.423, -18.873, 17.879], [-3.419, -22.311, 17.878], [-5.903, -25.737, 16.49], [-5.903, -1.709, 16.488], [-5.908, -5.138, 16.487], [-5.901, -8.566, 16.488], [-5.9, -12.009, 16.492], [-5.905, -15.439, 16.486], [-5.902, -18.873, 16.483], [-5.905, -22.311, 16.486], [-1.838, 0.014, 16.298], [-1.841, -3.422, 16.289], [-1.841, -6.855, 16.287], [-1.835, -10.291, 16.3], [-1.841, -13.723, 16.286], [-1.838, -17.157, 16.29], [-1.837, -20.594, 16.29], [-1.842, -24.027, 16.282], [-4.321, 0.012, 14.93], [-4.325, -3.424, 14.922], [-4.325, -6.855, 14.92], [-4.319, -10.291, 14.931], [-4.325, -13.724, 14.92], [-4.322, -17.157, 14.922], [-4.321, -20.594, 14.923], [-4.327, -24.028, 14.917], [-1.173, -25.748, 14.317], [-1.174, -1.701, 14.32], [-1.175, -5.137, 14.314], [-1.174, -8.575, 14.32], [-1.17, -12.002, 14.32], [-1.174, -15.44, 14.314], [-1.175, -18.874, 14.316], [-1.173, -22.308, 14.313], [-4.505, -25.756, 11.133], [-4.505, -1.717, 11.133], [-4.505, -5.151, 11.133], [-4.505, -8.585, 11.133], [-4.505, -12.019, 11.133], [-4.505, -15.454, 11.133], [-4.505, -18.888, 11.133], [-4.505, -22.322, 11.133], [-1.302, 0.0, 10.536], [-1.302, -3.434, 10.536], [-1.302, -6.868, 10.536], [-1.302, -10.302, 10.536], [-1.302, -13.736, 10.536], [-1.302, -17.17, 10.536], [-1.302, -20.605, 10.536], [-1.302, -24.039, 10.536], [-5.154, 0.0, 9.158], [-5.154, -3.434, 9.158], [-5.154, -6.868, 9.158], [-5.154, -10.302, 9.158], [-5.154, -13.736, 9.158], [-5.154, -17.17, 9.158], [-5.154, -20.605, 9.158], [-5.154, -24.039, 9.158], [-2.871, -25.756, 8.967], [-2.871, -1.717, 8.967], [-2.871, -5.151, 8.967], [-2.871, -8.585, 8.967], [-2.871, -12.019, 8.967], [-2.871, -15.454, 8.967], [-2.871, -18.888, 8.967], [-2.871, -22.322, 8.967], [-0.381, -25.756, 7.565], [-0.381, -1.717, 7.565], [-0.381, -5.151, 7.565], [-0.381, -8.585, 7.565], [-0.381, -12.019, 7.565], [-0.381, -15.454, 7.565], [-0.381, -18.888, 7.565], [-0.381, -22.322, 7.565], [-3.512, 0.0, 7.0], [-3.512, -3.434, 7.0], [-3.512, -6.868, 7.0], [-3.512, -10.302, 7.0], [-3.512, -13.736, 7.0], [-3.512, -17.17, 7.0], [-3.512, -20.605, 7.0], [-3.512, -24.039, 7.0]]}, "structure_after_dft": {"cell_A": [[-6.345, 0.0, 0.0], [0.0, -27.473, 0.0], [0.0, 0.0, 32.036]], "symbols": ["Mo", "S", "S", "Mo", "S", "S", "Mo", "S", "S", "Mo", "S", "S", "Mo", "S", "S", "Mo", "S", "S", "Mo", "S", "S", "Mo", "S", "S", "Mo", "S", "S", "Mo", "S", "S", "Mo", "S", "S", "Mo", "S", "S", "Mo", "S", "S", "Mo", "S", "S", "Mo", "S", "S", "Mo", "S", "S", "Mo", "S", "S", "Mo", "S", "S", "Mo", "S", "S", "Mo", "S", "S", "Te", "Te", "Te", "Te", "Te", "Te", "Te", "Te", "Te", "Te", "Te", "Te", "Te", "Te", "Te", "Te", "Mo", "Mo", "Mo", "Mo", "Mo", "Mo", "Mo", "Mo", "Mo", "Mo", "Mo", "Mo", "Mo", "Mo", "Mo", "Mo", "Te", "Te", "Te", "Te", "Te", "Te", "Te", "Te", "Te", "Te", "Te", "Te", "Te", "Te", "Te", "Te", "Te", "Te", "Te", "Te", "Te", "Te", "Te", "Te", "Te", "Te", "Te", "Te", "Te", "Te", "Te", "Te", "Mo", "Mo", "Mo", "Mo", "Mo", "Mo", "Mo", "Mo", "Mo", "Mo", "Mo", "Mo", "Mo", "Mo", "Mo", "Mo", "Te", "Te", "Te", "Te", "Te", "Te", "Te", "Te", "Te", "Te", "Te", "Te", "Te", "Te", "Te", "Te"], "positions_A": [[-8.898, -42.581, 23.397], [-8.893, -40.761, 24.969], [-8.893, -40.743, 21.849], [-5.721, -42.581, 23.398], [-5.718, -40.758, 24.969], [-5.712, -40.735, 21.867], [-7.309, -39.838, 23.42], [-7.312, -38.0, 24.972], [-7.318, -38.012, 21.872], [-8.899, -37.084, 23.41], [-8.893, -35.242, 24.948], [-8.891, -35.265, 21.83], [-4.129, -39.831, 23.419], [-4.136, -37.998, 24.971], [-4.136, -38.007, 21.85], [-5.722, -37.093, 23.412], [-5.72, -35.247, 24.948], [-5.716, -35.277, 21.842], [-7.306, -34.342, 23.384], [-7.308, -32.506, 24.932], [-7.31, -32.514, 21.821], [-8.896, -31.593, 23.376], [-8.892, -29.773, 24.946], [-8.891, -29.753, 21.828], [-4.133, -34.339, 23.384], [-4.138, -32.505, 24.932], [-4.14, -32.51, 21.817], [-5.723, -31.591, 23.376], [-5.72, -29.769, 24.945], [-5.716, -29.744, 21.836], [-7.309, -28.844, 23.398], [-7.311, -27.022, 24.97], [-7.317, -26.998, 21.868], [-8.9, -26.095, 23.419], [-8.893, -24.262, 24.972], [-8.893, -24.27, 21.851], [-4.131, -28.844, 23.397], [-4.136, -27.024, 24.97], [-4.136, -27.007, 21.85], [-5.72, -26.102, 23.42], [-5.717, -24.264, 24.972], [-5.711, -24.275, 21.871], [-7.307, -23.356, 23.412], [-7.31, -21.51, 24.948], [-7.312, -21.54, 21.843], [-8.896, -20.603, 23.384], [-8.891, -18.769, 24.933], [-8.889, -18.774, 21.817], [-4.13, -23.348, 23.411], [-4.136, -21.506, 24.948], [-4.138, -21.529, 21.83], [-5.723, -20.606, 23.385], [-5.721, -18.77, 24.932], [-5.718, -18.777, 21.82], [-7.306, -17.855, 23.376], [-7.309, -16.033, 24.945], [-7.312, -16.008, 21.837], [-4.133, -17.857, 23.376], [-4.137, -16.036, 24.945], [-4.138, -16.017, 21.828], [-0.169, -0.009, 18.417], [-0.19, -3.436, 18.422], [-0.198, -6.86, 18.42], [-0.166, -10.293, 18.415], [-0.208, -13.741, 18.418], [-0.182, -17.176, 18.423], [-0.174, -20.592, 18.421], [-0.213, -24.031, 18.418], [-3.417, -25.749, 17.865], [-3.42, -1.719, 17.862], [-3.417, -5.15, 17.858], [-3.419, -8.578, 17.862], [-3.416, -12.021, 17.865], [-3.417, -15.449, 17.861], [-3.423, -18.884, 17.862], [-3.417, -22.323, 17.862], [-5.886, -25.75, 16.463], [-5.883, -1.725, 16.455], [-5.887, -5.148, 16.458], [-5.884, -8.573, 16.456], [-5.884, -12.022, 16.461], [-5.888, -15.456, 16.461], [-5.883, -18.882, 16.453], [-5.888, -22.317, 16.462], [-1.836, -0.001, 16.285], [-1.837, -3.434, 16.277], [-1.838, -6.864, 16.274], [-1.836, -10.299, 16.284], [-1.839, -13.736, 16.272], [-1.837, -17.172, 16.281], [-1.837, -20.598, 16.284], [-1.84, -24.036, 16.271], [-4.302, 0.002, 14.904], [-4.301, -3.435, 14.894], [-4.303, -6.863, 14.894], [-4.301, -10.3, 14.903], [-4.307, -13.737, 14.898], [-4.301, -17.168, 14.897], [-4.3, -20.603, 14.9], [-4.309, -24.036, 14.898], [-1.19, -25.758, 14.312], [-1.194, -1.714, 14.31], [-1.19, -5.148, 14.306], [-1.193, -8.585, 14.309], [-1.19, -12.014, 14.311], [-1.19, -15.455, 14.31], [-1.195, -18.886, 14.308], [-1.191, -22.314, 14.31], [-4.505, -25.756, 11.235], [-4.505, -1.717, 11.235], [-4.505, -5.151, 11.235], [-4.505, -8.585, 11.235], [-4.505, -12.019, 11.235], [-4.505, -15.454, 11.235], [-4.505, -18.888, 11.235], [-4.505, -22.322, 11.235], [-1.302, 0.0, 10.638], [-1.302, -3.434, 10.638], [-1.302, -6.868, 10.638], [-1.302, -10.302, 10.638], [-1.302, -13.736, 10.638], [-1.302, -17.17, 10.638], [-1.302, -20.605, 10.638], [-1.302, -24.039, 10.638], [-5.154, 0.0, 9.267], [-5.154, -3.434, 9.267], [-5.154, -6.868, 9.267], [-5.154, -10.302, 9.267], [-5.154, -13.736, 9.267], [-5.154, -17.17, 9.267], [-5.154, -20.605, 9.267], [-5.154, -24.039, 9.267], [-2.871, -25.756, 9.074], [-2.871, -1.717, 9.074], [-2.871, -5.151, 9.074], [-2.871, -8.585, 9.074], [-2.871, -12.019, 9.074], [-2.871, -15.454, 9.074], [-2.871, -18.888, 9.074], [-2.871, -22.322, 9.074], [-0.381, -25.756, 7.69], [-0.381, -1.717, 7.69], [-0.381, -5.151, 7.69], [-0.381, -8.585, 7.69], [-0.381, -12.019, 7.69], [-0.381, -15.454, 7.69], [-0.381, -18.888, 7.69], [-0.381, -22.322, 7.69], [-3.512, 0.0, 7.111], [-3.512, -3.434, 7.111], [-3.512, -6.868, 7.111], [-3.512, -10.302, 7.111], [-3.512, -13.736, 7.111], [-3.512, -17.17, 7.111], [-3.512, -20.605, 7.111], [-3.512, -24.039, 7.111]]}}], "run_times": ["starting structure from the learned potential PET-MAD, 2 runs (138 to 156 atoms): 66 to 106 s each on 16 vCPUs (AMD EPYC).", "r²SCAN+rVV10 relaxation in our DFT code, 2 runs (138 to 156 atoms): 1,684 to 2,869 s each on 60 vCPUs (AMD EPYC).", "r²SCAN+rVV10 single point in our DFT code, 2 runs (138 to 156 atoms): 160 to 271 s each on 60 vCPUs (AMD EPYC).", "r²SCAN+rVV10 single points on the whole and its two parts in our DFT code, 2 runs (138 to 156 atoms): 158 to 319 s each on 60 vCPUs (AMD EPYC)."]}